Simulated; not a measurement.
{"formula": "Fe4O3F5", "space_group": "Cmcm", "property": "lattice thermal conductivity", "of": {"temperature_K": 300}, "method": {"name": "the phonons' Boltzmann equation with three-phonon, four-phonon and isotope scattering but none by spins, and wave-like tunnelling between branches, on forces from r²SCAN+U", "program": "The DFT code, phono3py 4.13 and FourPhonon 1.3, with our own scripts for the force constants", "known_error": "In our test of r²SCAN near 300 K on 44 crystals that are bonded in three dimensions, it lay typically 13% above single crystals' measured values and 50% above polycrystals', and one in ten was off by a factor of 2. None of those was a metal or a magnet, or held hydrogen."}, "notes": ["The crystal is taken as perfectly ordered, and any mixing of its elements on one kind of site, as in a solid solution, would usually lower the conductivity, and greatly if their masses differ widely.", "The conductivity is a mean over directions, for the perfect lattice as it is at 0 K, whether or not that survives to this temperature.", "The force constants were fitted to the forces in 58 randomly displaced supercells, with Born charges found by perturbation theory with PBEsol+U, on the crystal as relaxed in that, with a U of 3.5 eV on Fe.", "The forces are those of the ferrimagnetic state that was calculated, at 0 K. Heat that the spins carry is left out, and so is their scattering of phonons. That scattering would lower the lattice's part, above all where the spins are disordered. In our test at 300 K, MnF₂, MnO and MnTe, and NiO and Fe₂O₃ with a U, came out at 0.7 to 1.4 times their measured conductivities, but Cr₂O₃ at 3.4 times.", "The strongest bonds set the cubic forces' share, which says little of a loosely held atom.", "The carriers' medians are weighted by the heat that each mode carries, and that of the free path needn't be the product of the other two. These medians follow whichever modes still carry the heat, so more scattering can raise them.", "Branches are counted from the lowest at each wavevector.", "The phonons' mesh has 294 wavevectors, and a listed mode's share of the heat is that of all its equivalent wavevectors together. The modes nearest Γ also stand for the longer waves that the mesh misses, so their shares, and those of the lowest frequencies, depend on the mesh.", "Tunnelling between branches is in the conductivity, and is left out of the shares of the heat and of the medians.", "An element's sites are numbered in the order in which the structure lists them.", "The heat capacity and the diffusivity too are the vibrations' alone.", "Wavevectors q are in the reciprocal axes of the conventional cell.", "The remaining notes are on the crystal's structure and ground state.", "In our tests on five chlorides and bromides, the gap in r²SCAN with a U was up to 1.5 eV too narrow. We have tested no fluoride, whose gap may be several eV too narrow.", "r²SCAN+U can choose the wrong magnetic order, or give one to a crystal that really has none."], "structure": {"cell": {"a": 6.929, "b": 6.402, "c": 12.182}, "sites": [["Fe", "4a", 0, 0, 0], ["Fe", "4c", 0, 0.0298, 0.25], ["Fe", "8f", 0, 0.4894, 0.1183], ["O", "4c", 0, 0.3257, 0.25], ["O", "8f", 0, 0.296, 0.5026], ["F", "4c", 0, 0.7162, 0.25], ["F", "16h", 0.2037, 0.005, 0.1201]], "relaxed_in": "r²SCAN+U (U = 2.5 eV on Fe)", "starting_structure": "a calculated one from the Materials Project"}, "values": {"conductivity_W_per_m_K": 6.8, "conductivity_by_axis_W_per_m_K": {"a": 5.8, "b": 8.2, "c": 6.5}, "isotopically_pure_conductivity_W_per_m_K": 6.8, "conductivity_in_100_nm_grains_W_per_m_K": 5.4, "conductivity_by_axis_within_one_100_nm_grain_W_per_m_K": {"a": 4.6, "b": 6.2, "c": 5.4}, "frequency_below_which_heat_is_carried_in_100_nm_grains_cm-1": {"50%": 101, "90%": 248}, "percent_of_heat_by_the_lowest_three_branches_in_100_nm_grains": 45, "lattice_thermal_diffusivity_mm2_per_s": 2.3, "isochoric_heat_capacity_MJ_per_m3_K": 3.0, "heat_carriers": {"median_free_path_nm": 19, "median_speed_km_per_s": 3.2, "median_lifetime_ps": 4.5, "percent_of_heat_capacity_that_carries_half_the_heat": 1.4}, "frequency_below_which_heat_is_carried_cm-1": {"50%": 88, "90%": 214}, "percent_of_heat_by_frequency_cm-1": {"0 to 50": 20, "50 to 100": 39, "100 to 150": 21, "150 to 200": 9, "200 to 250": 4, "250 to 300": 2, "300 to 350": 2, "over 350": 3}, "percent_of_heat_by_branch": {"1": 21, "2": 21, "3": 13, "4": 5, "5": 8, "6": 2, "7 to 72": 31}, "modes_that_carry_the_most_heat": [{"branch": 3, "at": "q = (1/7, 1/7, 0)", "equivalent_wavevectors": 4, "frequency_cm-1": 68, "speed_km_per_s": 7.6, "lifetime_ps": 11, "percent_of_heat": 3.1}, {"branch": 3, "at": "q = (0, 1/7, 0)", "equivalent_wavevectors": 2, "frequency_cm-1": 65, "speed_km_per_s": 8.4, "lifetime_ps": 11, "percent_of_heat": 2.3}, {"branch": 1, "at": "q = (0, 1/7, 0)", "equivalent_wavevectors": 2, "frequency_cm-1": 20, "speed_km_per_s": 2.6, "lifetime_ps": 110, "percent_of_heat": 2.2}, {"branch": 2, "at": "q = (1/7, 1/7, 1/3)", "equivalent_wavevectors": 8, "frequency_cm-1": 62, "speed_km_per_s": 4.7, "lifetime_ps": 8.9, "percent_of_heat": 2.0}, {"branch": 2, "at": "q = (0, 1/7, 1/3)", "equivalent_wavevectors": 4, "frequency_cm-1": 54, "speed_km_per_s": 4.4, "lifetime_ps": 17, "percent_of_heat": 2.0}, {"branch": 2, "at": "q = (1/7, 0, 0)", "equivalent_wavevectors": 2, "frequency_cm-1": 24, "speed_km_per_s": 3.5, "lifetime_ps": 51, "percent_of_heat": 1.7}, {"branch": 1, "at": "q = (1/7, 0, 0)", "equivalent_wavevectors": 2, "frequency_cm-1": 16, "speed_km_per_s": 2.4, "lifetime_ps": 110, "percent_of_heat": 1.6}, {"branch": 2, "at": "q = (1/7, 1/7, 0)", "equivalent_wavevectors": 4, "frequency_cm-1": 49, "speed_km_per_s": 5.5, "lifetime_ps": 10.0, "percent_of_heat": 1.5}], "heat_capacity_weighted_anharmonic_linewidth_percent_of_frequency": 2.3, "cubic_forces_at_classical_thermal_displacements_percent_of_harmonic": 18, "four_phonon_percent_of_heat_carrying_phonons_scattering": 9, "tunnelling_percent_of_conductivity": 13}, "ground_state": {"method": "r²SCAN+U", "program": "dft", "energy_above_hull_meV_per_atom": 38, "magnetic_order": "ferrimagnetic"}, "notes_on_the_results": {"notes": ["The conductivity would be 9% higher without four-phonon scattering, and unchanged in the relaxation-time approximation.", "Our own correction for the longest sound waves, which phono3py's mesh samples poorly, gives 10% of the conductivity.", "The grains' walls are taken to scatter every phonon. The conductivity in grains includes 0.86 W/(m K) of tunnelling, which was calculated again with the walls' scattering added to the modes' widths. The values by axis within one grain include tunnelling.", "Tunnelling isn't calculated again for the mean values without four-phonon scattering and with one isotope of each element, but is held at 0.86 W/(m K).", "By the fitted force constants, the lowest optical mode at Γ is 75 cm⁻¹, moving the atoms mostly along b, with 66% of its kinetic energy on Fe (40% on Fe3 and 26% on Fe1), 21% on F (21% on F2) and 13% on O (13% on O2); and the lowest mode of the waves that double the cell, at q = (0, 0, 1/2), is 45 cm⁻¹, moving the atoms mostly along b, with 63% of its kinetic energy on Fe (33% on Fe3 and 17% on Fe1), 24% on F (20% on F2) and 13% on O. A mode can be low because its atoms are heavy, so these shares needn't show which atom is held most loosely.", "A separate calculation of its harmonic spectrum, by frozen waves, found no imaginary mode at its own wavevectors."]}, "run_times": {"this_property": ["Drawing of randomly displaced supercells: 2 s on 4 vCPUs (Intel Xeon).", "r²SCAN+U single point, 60 runs (spin-polarised): from 2.7 min (96 atoms, 2×2×2 k-mesh) to 24 min (120 atoms, 8 k-points) on 4 vCPUs, summing to 7.2 h.", "r²SCAN+U single point, 2 runs (120 atoms, 18 k-points, spin-polarised): 4.4 to 8.0 min each on 16 vCPUs (Intel Xeon).", "PBEsol+U single point, 5 runs (24 atoms, spin-polarised): from 10 s (18 k-points, light settings) to 81 s (144 k-points) on 4 vCPUs, summing to 2.4 min.", "PBEsol+U search for the lowest filling of the orbitals, 2 runs (24 atoms, 16 k-points, spin-polarised, light settings): 22 to 98 s each on 4 vCPUs (Intel Xeon).", "PBEsol+U relaxation (24 atoms, 32 k-points, spin-polarised, 6 steps): 72 s on 4 vCPUs (Intel Xeon Platinum 8488C).", "PBEsol+U single point with band energies, 2 runs (24 atoms, 144 k-points, spin-polarised): 51 s (bands at 14 k-points) and 1.9 min (bands at 68 k-points) on 4 vCPUs (Intel Xeon).", "PBEsol+U DFPT permittivity and Born charges with their ground state (24 atoms, 100 k-points, further k-points of its own for the field's response, spin-polarised): 14 min on 4 vCPUs (Intel Xeon Platinum 8124M).", "phono3py and FourPhonon, phonon Boltzmann transport with three-phonon scattering and randomly sampled four-phonon processes, after a fit of force constants to given forces (24 atoms, 294 three-phonon q-points): 5.0 min on 16 vCPUs (AMD EPYC).", "Together these used 35 vCPU-hours."]}}